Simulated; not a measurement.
{"formula": "Ag2CrF5", "space_group": "Immm", "property": "electronic permittivity and Born charges", "method": {"name": "HSE06 perturbation theory, with the ions held, on the structure from r²SCAN+U (U = 1 eV on Cr), in its magnetic order and averaged over that order's domains", "program": "dft", "known_error": "In our tests of HSE06 on 15 magnetic insulators, beside four in which it gave no value or didn't finish, the electronic permittivity was typically 6% from the measured one, and no crystal's mean error was much over 10%, except in two compounds of Eu, whose values were 20 and 51% too high."}, "notes": ["The indices and the reflectance, at normal incidence, hold well below the gap and above the vibrations, and the polarisability is by Clausius and Mossotti's relation. A single permittivity is a mean over directions, and the single index and the reflectance follow from the mean electronic permittivity. The principal indices are listed lowest first, and the birefringence is their spread.", "Tensors have x along a and y in the plane of a and b, and a Born tensor is that of the atom at its site's listed position, with a row for each direction of the field. An element's sites are numbered in the structure's order.", "The structure's stability wasn't tested in HSE06.", "The remaining notes are on the crystal's structure and ground state.", "In our tests on five chlorides and bromides, the gap in r²SCAN with a U was up to 1.5 eV too narrow. We have tested no fluoride, whose gap may be several eV too narrow.", "r²SCAN+U can choose the wrong magnetic order, or give one to a crystal that really has none."], "values": {"electronic_permittivity": 2.74, "refractive_index": 1.65, "principal_refractive_indices": [1.631, 1.658, 1.675], "birefringence": 0.044, "reflectance_below_the_gap": 0.061, "electronic_polarisability_Å3_per_formula_unit": 9.51, "electronic_permittivity_tensor": [[2.66, 0, 0], [0, 2.75, 0], [0, 0, 2.81]], "born_charges_e": [{"site": "Ag", "mean": 1.4, "tensor": [[1.54, 0, 0], [0, 1.47, 0], [0, 0, 1.19]]}, {"site": "Cr", "mean": 3.29, "tensor": [[3.28, 0, 0], [0, 3.46, 0], [0, 0, 3.14]]}, {"site": "F1", "mean": -1.24, "tensor": [[-2.41, 0, 0], [0, -0.78, 0], [0, 0, -0.54]]}, {"site": "F2", "mean": -1.21, "tensor": [[-0.99, 0, 0], [0, -1.4, -0.41], [0, -0.25, -1.25]]}]}, "structure": {"cell": {"a": 3.854, "b": 5.616, "c": 10.031}, "sites": [["Ag", "4i", 0, 0, 0.3532], ["Cr", "2a", 0, 0, 0], ["F", "2b", 0, 0.5, 0.5], ["F", "8l", 0, 0.2393, 0.1342]], "relaxed_in": "r²SCAN+U (U = 1 eV on Cr)", "starting_structure": "a calculated one from the Alexandria database"}, "ground_state": {"method": "r²SCAN+U", "program": "dft", "energy_above_hull_meV_per_atom": 0, "magnetic_order": "antiferromagnetic"}, "notes_on_the_results": {"notes": ["The remaining notes are on the crystal's structure and ground state.", "The crystal's relaxation began in space group C2/c with 16 atoms in the primitive cell, and ended within 0.03 Å of the higher symmetry of space group Immm."]}, "run_times": {"this_property": ["HSE06 single point (16 atoms, 30 k-points, spin-polarised): 39 s on 16 vCPUs (Intel Xeon).", "HSE06 DFPT permittivity and Born charges with their ground state (16 atoms, 30 k-points, further k-points of its own for the field's response, spin-polarised): 11 min on 32 vCPUs (Intel Xeon).", "Together these used 5.9 vCPU-hours."]}}